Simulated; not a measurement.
{"formula": "YMoF6", "space_group": "R-3", "property": "magnetic ground state among collinear orders", "method": {"name": "r²SCAN+U (U = 2.7 eV on Mo)", "program": "dft", "known_error": "On oxides and halides with a U in our tests, it told rightly whether a magnet has a net moment or is an antiferromagnet in 158 of 184, missed measured ordered moments by 0.3 μB on average, and gave an order to 10 of 11 that really have none. Its competing phases and elements may have used one too. Put on one zero, their energies agreed within 0.13 meV per atom in nine of ten, but about one magnetic run in fifty ended in another state."}, "notes": ["The moments are spins alone, and a site's is that within a sphere whose radius is about 0.4 of its atom's shortest bond. That holds only a third to three quarters of a 4d or 5d ion's spin.", "The gap in r²SCAN+U may be too narrow, but a U on Mo or W can also open a gap in a crystal that is really a metal."], "caution": "Some of these results are doubtful; see the notes after them.", "structure": {"cell": {"a": 5.802, "c": 14.71}, "sites": [["Y", "3a", 0, 0, 0], ["Mo", "3b", 0, 0, 0.5], ["F", "18f", 0.0094, 0.4328, 0.2479]], "relaxed_in": "r²SCAN+U (U = 2.7 eV on Mo)", "starting_structure": "a calculated one from the Alexandria database"}, "values": {"magnetic_order": "antiferromagnetic", "kind_of_order_is_decided_in_this_method": true, "net_moment_μB_per_formula_unit": 0.0, "site_moments_μB": {"Mo": [1.76, -1.76]}, "list_of_orders": [{"order": "the ground state's order (spins opposed in none of the Mo–Mo pairs at 5.80 Å and all at 5.94 Å)", "energy_meV_per_magnetic_atom": -0.5}, {"order": "spins opposed in 2/3 of the Mo–Mo pairs at 5.80 Å and 2/3 at 5.94 Å", "energy_meV_per_magnetic_atom": -0.5}, {"order": "spins opposed in 2/3 of the Mo–Mo pairs at 5.80 Å and 1/3 at 5.94 Å", "energy_meV_per_magnetic_atom": -0.4}, {"order": "parallel spins", "energy_meV_per_magnetic_atom": 0}]}, "ground_state": {"method": "r²SCAN+U", "program": "dft", "energy_above_hull_meV_per_atom": 53}, "notes_on_the_results": {"notes": ["By their coarse meshes of k-points, the list's energies can be several meV off.", "The lowest orders that were compared lie within 1 meV per magnetic atom of each other, so in this method the crystal would order only below about 10 K, if at all, unless other pairs of spins couple more strongly.", "Spins are parallel out to 5.80 Å, and opposed in all of the Mo–Mo pairs at 5.94 Å and in all at 8.30 Å. The spins form alternating (001) layers, 4.9 Å apart.", "This is the lowest state found from five collinear starts. The list's distances and energies, per Mo, are from rougher runs with fewer k-points, on the structure relaxed from parallel spins. With the full k-points, and relaxed only where that promised a gain, this state lies 0.5 meV per Mo below parallel spins. Relaxing this order promised next to no gain, so its structure is the one to which the parallel start relaxed. The list leaves out the state without moments, which lies at +3270."]}}